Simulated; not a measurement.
{"formula": "C8H10N2O4", "space_group": "P-1", "property": "electric field gradients and quadrupole couplings", "method": {"name": "r²SCAN+rVV10", "program": "dft", "known_error": "In our tests on 74 crystals, 83 quadrupole couplings of various elements lay typically 10% from the measured ones, and within 25% four times in five, though small ones can be far off."}, "notes": ["The gradients are for atoms at rest. Vzz is the tensor's principal value of largest size. A coupling is the size of eQVzz/h, for the isotope's tabulated quadrupole moment Q (Stone, IAEA, INDC(NDS)-0833, 2021). A site's number counts its element's sites in the structure's order.", "Our tests had no ²H, and no ¹⁴N in a molecule. Where water or a CH₃, NH₃ or NH₄ group turns, a measured coupling is an average, and can be far smaller.", "The remaining notes are on the crystal's structure and ground state.", "In a crystal of molecules, the gap in r²SCAN+rVV10 was typically 35 to 45% narrower than by G₀W₀ in our tests."], "caution": "Some of these results are doubtful; see the notes after them.", "values": {"sites": {"C1": {"Vzz_1e21_V_per_m2": 3.25, "asymmetry": 0.38}, "C2": {"Vzz_1e21_V_per_m2": 3.34, "asymmetry": 0.09}, "C3": {"Vzz_1e21_V_per_m2": 3.11, "asymmetry": 0.75}, "C4": {"Vzz_1e21_V_per_m2": 3.07, "asymmetry": 0.11}, "C5": {"Vzz_1e21_V_per_m2": 3.49, "asymmetry": 0.22}, "C6": {"Vzz_1e21_V_per_m2": 3.01, "asymmetry": 0.71}, "C7": {"Vzz_1e21_V_per_m2": 3.16, "asymmetry": 0.39}, "C8": {"Vzz_1e21_V_per_m2": 4.16, "asymmetry": 0.78}, "H1": {"Vzz_1e21_V_per_m2": 3.11, "asymmetry": 0.17, "isotope": "2H", "quadrupole_coupling_size_MHz": 0.215, "highest_NQR_line_MHz": 0.17}, "H2": {"Vzz_1e21_V_per_m2": 2.82, "asymmetry": 0.08, "isotope": "2H", "quadrupole_coupling_size_MHz": 0.195, "highest_NQR_line_MHz": 0.15}, "H3": {"Vzz_1e21_V_per_m2": 2.75, "asymmetry": 0.08, "isotope": "2H", "quadrupole_coupling_size_MHz": 0.19, "highest_NQR_line_MHz": 0.147}, "H4": {"Vzz_1e21_V_per_m2": 2.68, "asymmetry": 0.1, "isotope": "2H", "quadrupole_coupling_size_MHz": 0.185, "highest_NQR_line_MHz": 0.143}, "H5": {"Vzz_1e21_V_per_m2": 2.87, "asymmetry": 0.04, "isotope": "2H", "quadrupole_coupling_size_MHz": 0.198, "highest_NQR_line_MHz": 0.151}, "H6": {"Vzz_1e21_V_per_m2": 3.48, "asymmetry": 0.15, "isotope": "2H", "quadrupole_coupling_size_MHz": 0.241, "highest_NQR_line_MHz": 0.19}, "H7": {"Vzz_1e21_V_per_m2": 2.96, "asymmetry": 0.16, "isotope": "2H", "quadrupole_coupling_size_MHz": 0.205, "highest_NQR_line_MHz": 0.162}, "H8": {"Vzz_1e21_V_per_m2": 2.79, "asymmetry": 0.06, "isotope": "2H", "quadrupole_coupling_size_MHz": 0.193, "highest_NQR_line_MHz": 0.148}, "H9": {"Vzz_1e21_V_per_m2": 1.27, "asymmetry": 0.26, "isotope": "2H", "quadrupole_coupling_size_MHz": 0.088, "highest_NQR_line_MHz": 0.071}, "H10": {"Vzz_1e21_V_per_m2": 2.65, "asymmetry": 0.09, "isotope": "2H", "quadrupole_coupling_size_MHz": 0.183, "highest_NQR_line_MHz": 0.141}, "O1": {"Vzz_1e21_V_per_m2": 16.5, "asymmetry": 0.98, "isotope": "17O", "quadrupole_coupling_size_MHz": 10.2, "highest_NQR_line_MHz": 2.71}, "O2": {"Vzz_1e21_V_per_m2": -14.0, "asymmetry": 0.19, "isotope": "17O", "quadrupole_coupling_size_MHz": 8.65, "highest_NQR_line_MHz": 2.57}, "O3": {"Vzz_1e21_V_per_m2": -13.8, "asymmetry": 0.54, "isotope": "17O", "quadrupole_coupling_size_MHz": 8.55, "highest_NQR_line_MHz": 2.44}, "O4": {"Vzz_1e21_V_per_m2": 11.8, "asymmetry": 0.06, "isotope": "17O", "quadrupole_coupling_size_MHz": 7.29, "highest_NQR_line_MHz": 2.19}, "N1": {"Vzz_1e21_V_per_m2": -5.08, "asymmetry": 0.45, "Vzz_axis": "at 88° to the line to its nearest atom, an H", "isotope": "14N", "quadrupole_coupling_size_MHz": 2.51, "highest_NQR_line_MHz": 2.16}, "N2": {"Vzz_1e21_V_per_m2": -7.85, "asymmetry": 0.26, "Vzz_axis": "at 59° to its shortest bond (to C)", "isotope": "14N", "quadrupole_coupling_size_MHz": 3.88, "highest_NQR_line_MHz": 3.16}}}, "structure": {"cell": {"a": 3.639, "b": 10.482, "c": 10.792, "alpha": 84.45, "beta": 89.34, "gamma": 84.74}, "sites": [["C", "2i", 0.0591, 0.3472, 0.2634], ["C", "2i", 0.0691, 0.2136, 0.2748], ["C", "2i", 0.0771, 0.8482, 0.6192], ["C", "2i", 0.0974, 0.5866, 0.64], ["C", "2i", 0.2295, 0.4128, 0.15], ["C", "2i", 0.2304, 0.6565, 0.5363], ["C", "2i", 0.2878, 0.0999, 0.8754], ["C", "2i", 0.3694, 0.1718, 0.7513], ["H", "2i", 0.0348, 0.5981, 0.1881], ["H", "2i", 0.0807, 0.9519, 0.6086], ["H", "2i", 0.1172, 0.4826, 0.6441], ["H", "2i", 0.1487, 0.0153, 0.8572], ["H", "2i", 0.1901, 0.1591, 0.202], ["H", "2i", 0.2129, 0.2302, 0.9938], ["H", "2i", 0.3214, 0.5839, 0.0584], ["H", "2i", 0.3506, 0.6105, 0.4576], ["H", "2i", 0.3607, 0.8506, 0.4053], ["H", "2i", 0.4454, 0.9356, 0.0827], ["O", "2i", 0.0643, 0.1722, 0.9545], ["O", "2i", 0.2671, 0.285, 0.7216], ["O", "2i", 0.4102, 0.3459, 0.0768], ["O", "2i", 0.4324, 0.9022, 0.3207], ["N", "2i", 0.193, 0.5402, 0.1338], ["N", "2i", 0.2213, 0.7846, 0.526]], "relaxed_in": "r²SCAN+rVV10", "starting_structure": "a measured one from the Crystallography Open Database"}, "ground_state": {"method": "r²SCAN+rVV10", "program": "dft", "energy_above_hull_meV_per_atom": 181, "magnetic_order": "none"}, "notes_on_the_results": {"notes": ["By Löwdin's projections, N1's p orbital along the axis of Vzz holds 1.58 electrons, and the two across it 1.31 each on average; N2's p orbital along the axis of Vzz holds 1.53 electrons, and the two across it 1.18 each on average. These counts move charge from anions to cations, so they compare only between sites with like neighbours, and to about 0.03 electron. In our tests such counts followed large changes of a gradient, but not always those of about 10%.", "Where the asymmetry is near 1, Vzz's sign and axis say little.", "The remaining notes are on the crystal's structure and ground state.", "Another structure of this formula, in space group Pbca, made of separate C₄H₅O₂N molecules, lies 42 meV per atom below the crystal."]}, "run_times": {"this_property": ["r²SCAN+rVV10 single point with electric field gradients (48 atoms, 96 k-points): 11 s on 16 vCPUs (AMD EPYC).", "r²SCAN+rVV10 single point (48 atoms, 96 k-points): 24 s on 16 vCPUs (Intel Xeon).", "Together these used 9.3 vCPU-minutes."]}}